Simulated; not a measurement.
{"formula": "C2S7Cl6", "space_group": "P-1", "property": "relaxed structure and formation energy", "method": {"name": "r²SCAN+rVV10", "program": "dft", "known_error": "On crystals of molecules or chains in our tests, it missed measured formation enthalpies by 0.07 eV per atom and volumes by 3% on average. Its competing phases and elements may have used any of our builds. Put on one zero, their energies agreed within 0.13 meV per atom in nine of ten, but about one magnetic run in fifty ended in another state."}, "notes": ["A learned potential took the relaxation's first steps, and DFT finished it. No distortion of lower symmetry was looked for, except any that an order of spins or orbitals brings, so the crystal may be unstable against one.", "The hull is built from a list of measured and predicted phases of these elements, in the same method. Most of those were relaxed by a learned potential and then loosely by DFT, which in a few left the potential's cell as it was.", "The cohesive energy is relative to free atoms, and not to free molecules.", "A label such as C1 counts that element's sites, in the structure's order.", "Our list of phases has no other structure of this formula, so none was compared.", "In a crystal of molecules, the gap in r²SCAN+rVV10 was typically 35 to 45% narrower than by G₀W₀ in our tests."], "structure": {"cell": {"a": 5.657, "b": 10.937, "c": 12.484, "alpha": 104.69, "beta": 92.77, "gamma": 96.21}, "sites": [["C", "2i", 0.011, 0.034, 0.3197], ["C", "2i", 0.4294, 0.4568, 0.6744], ["S", "2i", 0.0756, 0.0112, 0.8297], ["S", "2i", 0.09, 0.1356, 0.1193], ["S", "2i", 0.1505, 0.7327, 0.8703], ["S", "2i", 0.2128, 0.729, 0.1357], ["S", "2i", 0.2771, 0.5418, 0.114], ["S", "2i", 0.3751, 0.7929, 0.0128], ["S", "2i", 0.3872, 0.4547, 0.8189], ["Cl", "2i", 0.0895, 0.8195, 0.6108], ["Cl", "2i", 0.1362, 0.0942, 0.6358], ["Cl", "2i", 0.1342, 0.4575, 0.6196], ["Cl", "2i", 0.3241, 0.0472, 0.3487], ["Cl", "2i", 0.3878, 0.4048, 0.3355], ["Cl", "2i", 0.45, 0.6805, 0.4008]], "relaxed_in": "r²SCAN+rVV10", "before_relaxation": {"source": "a measured one from the Crystallography Open Database", "space_group": "P-1", "cell": {"a": 5.7, "b": 10.949, "c": 12.555, "alpha": 103.73, "beta": 93.06, "gamma": 95.95}, "sites": [["C", "2i", 0.0046, 0.0376, 0.3169], ["C", "2i", 0.4345, 0.4534, 0.6764], ["S", "2i", 0.0813, 0.0068, 0.83], ["S", "2i", 0.0842, 0.1379, 0.1181], ["S", "2i", 0.1526, 0.7309, 0.873], ["S", "2i", 0.2119, 0.7293, 0.1337], ["S", "2i", 0.2762, 0.5445, 0.1137], ["S", "2i", 0.3739, 0.7923, 0.0127], ["S", "2i", 0.3913, 0.4495, 0.8186], ["Cl", "2i", 0.0981, 0.8194, 0.6154], ["Cl", "2i", 0.1375, 0.0899, 0.6374], ["Cl", "2i", 0.1453, 0.4531, 0.62], ["Cl", "2i", 0.3101, 0.0509, 0.3461], ["Cl", "2i", 0.3897, 0.4078, 0.3325], ["Cl", "2i", 0.4402, 0.6792, 0.3955]]}}, "values": {"formation_energy_eV_per_atom": -0.118, "energy_above_hull_meV_per_atom": 96, "cohesive_energy_eV_per_atom": 3.11, "band_gap_eV": 3.0, "gap_is_direct": false, "least_direct_gap_eV": 3.1, "density_g_per_cm3": 2.07, "volume_Å3_per_atom": 24.68, "magnetic_order": "none", "dimensions_of_bonding": 0, "is_polar": false, "nearest_neighbours_Å": {"C–Cl": 1.77, "C–S": 1.83, "S–S": 2.03}, "neighbours": {"C1 and C2": "3 Cl at 1.77 to 1.78 Å and 1 S at 1.83 to 1.84 Å", "S1 and S7": "1 C at 1.83 to 1.84 Å and 1 S at 2.03 Å (C–S–S 103 to 104°)", "S2, S3, S4, S5 and S6": "2 S at 2.03 to 2.07 Å (106 to 108° apart)", "Cl1, Cl2, Cl3, Cl4, Cl5 and Cl6": "1 C at 1.77 to 1.78 Å"}, "lowest_mixture_of_other_formulas": [{"formula": "S2Cl2", "space_group": "Fdd2", "share_of_atoms": 0.8, "formation_energy_eV_per_atom": -0.269, "structure_is_from": "the Materials Project"}, {"formula": "C", "share_of_atoms": 0.133}, {"formula": "S", "share_of_atoms": 0.067}], "energy_above_that_mixture_meV_per_atom": 96}, "measured": ["Measured at an unlisted temperature: a = 5.700 Å, b = 10.949 Å, c = 12.555 Å, α = 103.73°, β = 93.06° and γ = 95.95° (Steudel et al., Chemische Berichte 128, 725, 1995; COD 1535136). The relaxed volume is 1.9% smaller. In the measured cell, the relaxed fractional coordinates put every atom within 0.10 Å of its measured place.", "Measured: volume 25.15 Å³/atom (diffraction)."], "notes_on_the_results": {"notes": ["The strongest bonds, judged by their lengths, form separate C₂S₇Cl₆ groups, and the shortest contact between those is Cl–Cl at 3.35 Å.", "The formation energy is relative to graphite, orthorhombic S₈ and Cl₂ molecules.", "No moments survive from a start with parallel spins.", "The band gap is indirect, from a point near k = (0.47, 0.16, −0.23) to a point near k = (0.04, 0.1, −0.06). The least direct gap lies at a point near k = (0.16, 0.21, −0.14). Here k is in the reciprocal axes of the conventional cell."]}, "run_times": {"relaxation_and_ground_state": ["The learned potential PET-MAD, first guess at the structure, which DFT may not use (30 atoms): 13 s on 4 vCPUs (AMD EPYC).", "r²SCAN+rVV10 single point (30 atoms, 16 k-points, spin-polarised): 15 s on 16 vCPUs (AMD EPYC).", "r²SCAN+rVV10 relaxation, 2 runs (30 atoms): 21 s (60 k-points, 2 steps) and 29 s (16 k-points, 11 steps) on 16 vCPUs (AMD EPYC).", "r²SCAN+rVV10 single point with band energies, 3 runs (30 atoms, 16 k-points): from 13 s (bands at 30 k-points) to 30 s (bands at 86 k-points) on 16 vCPUs (AMD EPYC), summing to 67 s.", "Together these used 36 vCPU-minutes."]}}